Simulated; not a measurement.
{"formula": "KNa2PrCl6", "space_group": "R3", "property": "refractive index and optical absorption", "method": {"name": "r²SCAN+rVV10 by independent particles, moved to HSE06's gap, without excitons, local fields, phonons or spin–orbit coupling", "program": "our DFT code", "known_error": "We have no test with 4f electrons held in the core, and in our tests on 54 other crystals with direct gaps over 1.2 eV, it missed the refractive index measured below the gap by 3% on average."}, "notes": ["The 4f electrons of Pr are held in the core, so every transition from or to them is missing, and the real crystal can absorb light below these onsets.", "The onsets rest on HSE06's gap, which is too narrow in such halides, and leave out excitons, which lower a real edge and so take back part of that error. In our tests on five, that gap lay from 1.5 eV under the measured edge of absorption to 0.3 above it.", "Coordinates of k are in the reciprocal axes of the conventional cell.", "The remaining notes are on the crystal's structure and ground state.", "Pr is calculated as trivalent, with its 4f electrons held in the core, so their moment and levels are left out. Its PAW file is pslibrary's, regenerated with an added f projector that was set by agreement with VASP.", "The gap in r²SCAN+rVV10 is usually too narrow, but the 4f levels that are left out, above all Pr's and Tb's, can really lie inside a wide gap, and make the real one narrower still."], "values": {"refractive_index_at_long_wavelengths": 1.64, "electronic_permittivity": 2.67, "refractive_index_at_589_nm": 1.66, "refractive_index_at_589_nm_by_polarisation": {"across c": 1.66, "along c": 1.65}, "birefringence_at_long_wavelengths": 0.007, "birefringence_at_589_nm": 0.008, "abbe_number": 42, "onset_of_direct_absorption_at_1_per_μm_eV": 6.51, "onset_above_band_gap_eV": 0.01, "onset_of_direct_absorption_at_10_per_μm_eV": 6.56, "direct_absorption_at_589_nm_per_μm": 0, "efficiency_of_an_ideal_solar_cell_0.5_μm_thick_by_direct_absorption_percent": 0.0}, "structure": {"cell": {"a": 7.167, "c": 19.098}, "sites": [["K", "3a", 0, 0, 0], ["Na", "3a", 0, 0, 0.206], ["Na", "3a", 0, 0, 0.7151], ["Pr", "3a", 0, 0, 0.5158], ["Cl", "9b", -0.0034, 0.3152, 0.1171], ["Cl", "9b", 0.0741, 0.7198, 0.2798]], "relaxed_in": "r²SCAN+rVV10", "starting_structure": "a calculated one from the Alexandria database"}, "ground_state": {"method": "r²SCAN+rVV10", "program": "our DFT code", "energy_above_hull_meV_per_atom": 63, "magnetic_order_without_4f_moments": "none"}, "notes_on_the_results": {"notes": ["Every transition is moved up by 0.90 eV, which makes the least direct gap 6.51 eV, as in HSE06. That is also its band gap, to within 0.02 eV.", "The transition across r²SCAN+rVV10's least direct gap, at a point near k = (0.4, −0.39, 0.26), is weak: its Kane energy 2|p|²/m is 0.08 eV, as a mean over polarisations (0.07 across c and 0.10 along c). The first transition at that point whose mean Kane energy is 1 eV or more lies 0.58 eV higher. But absorption is strong just above that gap, so the transition across the least direct gap doesn't describe the edge.", "Up to 14 eV, the mean ε₂, smoothed by 0.1 eV, has peaks of 3.0 at 7.1 eV, 4.0 at 8.8 eV and 3.0 at 12.7 eV."]}, "run_times": {"this_property": ["Our DFT code, HSE06 single point with band energies (10 atoms, 25 k-points, bands at 5 k-points): 45 s on 16 vCPUs (AMD EPYC).", "Our DFT code, r²SCAN+rVV10 single point with independent-particle optics (10 atoms, 4×4×4 k-mesh, 100 bands, k·p interpolation between the k-points): 24 s on 4 vCPUs (AMD EPYC).", "Our DFT code, r²SCAN+rVV10 single point with independent-particle optics (10 atoms, 4×4×4 k-mesh, 1 k-point for the optics, 37 empty bands): 30 s on 4 vCPUs (AMD EPYC).", "Together these used 16 vCPU-minutes."]}}